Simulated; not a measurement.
{"formula": "V2Cu3Sb4", "space_group": "P6_3/mmc", "property": "relaxed structure and formation energy", "method": {"name": "r²SCAN", "program": "dft", "known_error": "On magnetic metals in our tests, it missed measured formation enthalpies by 0.08 eV per atom and volumes by 2% on average. Its competing phases and elements may have used one too. Put on one zero, their energies agreed within 0.13 meV per atom in nine of ten, but about one magnetic run in fifty ended in another state."}, "notes": ["A learned potential took the relaxation's first steps, and DFT finished it. No distortion of lower symmetry was looked for, except any that an order of spins or orbitals brings, so the crystal may be unstable against one.", "The values with spin–orbit coupling rest on a further run, with no atom moved and the spins started along c. All the others leave it out.", "The hull is built from a list of measured and predicted phases of these elements, in the same method. Most of those were relaxed by a learned potential and then loosely by DFT, which in a few left the potential's cell as it was.", "In our tests the cohesive energies of 22 transition metals missed by 0.4 eV per atom on average, and a compound carries its elements' errors in proportion.", "The states at the Fermi level are averaged over about 0.1 eV.", "A label such as V1 counts that element's sites, in the structure's order.", "The formation energy is relative to bcc V, fcc Cu and rhombohedral Sb.", "Our list of phases has no other structure of this formula, so none was compared.", "r²SCAN can give a metal moments that are too large, or that the real one lacks, and can choose the wrong order."], "structure": {"cell": {"a": 8.548, "c": 5.295}, "sites": [["V", "2a", 0, 0, 0], ["V", "2c", "1/3", "2/3", 0.25], ["Cu", "6g", 0.5, 0, 0], ["Sb", "2d", "1/3", "2/3", 0.75], ["Sb", "6h", 0.1568, 0.3136, 0.25]], "relaxed_in": "r²SCAN", "before_relaxation": {"source": "a calculated one from the Materials Project", "space_group": "P6_3/mmc", "cell": {"a": 8.567, "c": 5.32}, "sites": [["V", "2a", 0, 0, 0], ["V", "2c", "1/3", "2/3", 0.25], ["Cu", "6g", 0.5, 0, 0], ["Sb", "2d", "1/3", "2/3", 0.75], ["Sb", "6h", 0.1556, 0.3112, 0.25]]}}, "values": {"formation_energy_eV_per_atom": -0.091, "energy_above_hull_meV_per_atom": 37, "cohesive_energy_eV_per_atom": 3.56, "band_gap_eV": 0.0, "states_at_fermi_level_per_eV_per_atom": 0.28, "unenhanced_sommerfeld_coefficient_mJ_per_K2_per_mol_of_atoms": 0.66, "density_g_per_cm3": 7.73, "volume_Å3_per_atom": 18.61, "magnetic_order": "antiferromagnetic", "kind_of_order_is_decided_in_this_method": true, "net_moment_μB_per_formula_unit": 0.0, "formation_energy_with_spin_orbit_eV_per_atom": -0.088, "band_gap_with_spin_orbit_eV": 0.0, "states_at_fermi_level_with_spin_orbit_per_eV_per_atom": 0.29, "dimensions_of_bonding": 3, "is_polar": false, "nearest_neighbours_Å": {"V–Sb": 2.61, "Cu–Cu": 2.65, "V–V": 2.65}, "neighbours": {"V1": "2 V at 2.65 Å and 6 Sb at 2.67 Å", "V2": "5 Sb (3 at 2.61 and 2 at 2.65 Å) and 6 Cu at 2.80 Å", "Cu": "2 Cu at 2.65 Å, 2 V at 2.80 Å and 6 Sb (2 at 2.80 and 4 at 2.87 Å)", "Sb1": "2 V at 2.65 Å and 6 Cu at 2.80 Å", "Sb2": "3 V (1 at 2.61 and 2 at 2.67 Å) and 4 Cu at 2.87 Å"}, "shortest_distances_of_other_pairs_Å": {"Sb–Sb": 3.52}, "lowest_mixture_of_other_formulas": [{"formula": "V3Sb4", "space_group": "C2/m", "share_of_atoms": 0.518, "formation_energy_eV_per_atom": -0.247, "structure_is_from": "Alexandria"}, {"formula": "Cu", "share_of_atoms": 0.333}, {"formula": "Sb", "share_of_atoms": 0.148}], "energy_above_that_mixture_meV_per_atom": 37}, "notes_on_the_results": {"notes": ["The relaxed crystal is itself among the listed phases, one from the Materials Project, and the Materials Project or the COD lists a sample in its space group.", "It has no gap, as the valence and conduction bands overlap, by at least 0.58 eV.", "With spin–orbit coupling it has no gap, as the valence and conduction bands overlap by at least 0.56 eV. Without it there is none, as they overlap by at least 0.57 eV. The two overlaps come from different k-points, so a change in them needn't all be the coupling's."]}, "run_times": {"relaxation_and_ground_state": ["r²SCAN single point, 3 runs (18 atoms): from 16 s to 17 s (both of those: 45 k-points, spin-polarised) on 4 vCPUs (AMD EPYC), summing to 50 s.", "r²SCAN single point, 13 runs (spin-polarised): from 16 s (18 atoms, 200 k-points, light settings) to 2.3 min (36 atoms, 144 k-points, light settings) on 16 vCPUs (AMD EPYC), summing to 11 min.", "r²SCAN relaxation, 6 runs (18 atoms, spin-polarised): from 21 s to 50 s (both of those: 175 k-points, 5 steps) on 16 vCPUs (AMD EPYC), summing to 3.1 min.", "r²SCAN single point, 2 runs (36 atoms, 100 k-points, spin-polarised, light settings): 3.0 min each on 16 vCPUs (AMD EPYC).", "r²SCAN single point with band energies, 3 runs (18 atoms, 360 k-points, spin-polarised): from 77 s (bands at 60 k-points) to 1.8 min (bands at 123 k-points) on 16 vCPUs (AMD EPYC), summing to 4.7 min.", "r²SCAN single point with density of states (18 atoms, 96 k-points, 768-point k-mesh for the density of states, spin-polarised): 52 s on 16 vCPUs (AMD EPYC).", "r²SCAN+SOC single point with density of states (18 atoms, 96 k-points, 768-point k-mesh for the density of states): 9.5 min on 16 vCPUs (AMD EPYC).", "r²SCAN+SOC single point with band energies (18 atoms, 96 k-points, bands at 14 k-points): 4.9 min on 16 vCPUs (AMD EPYC).", "Together these used 11 vCPU-hours."]}}